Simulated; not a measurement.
{"formula": "V3W2Ru", "space_group": "P4/mmm", "property": "Mössbauer parameters", "of": {"nucleus": "99Ru"}, "method": {"name": "r²SCAN", "program": "dft", "known_error": "In our tests its isomer shifts missed 11 measured ones by 0.06 mm/s on average, of a range of 1.9."}, "notes": ["The parameters are for atoms at rest. Velocities are for the γ ray of 89.4 keV. The coupling is eQVzz, for the excited level's tabulated quadrupole moment Q of +231 mb (Stone, IAEA, INDC(NDS)-0833, 2021).", "The isomer shift is against Ru metal, from the density at the nucleus by a straight line that is fitted to the measured shifts of 11 sites. Four of those are complex ions, which we calculated in salts of our own choice. We haven't compared this nucleus's calculated couplings with measured ones.", "Spin–orbit coupling is left out, which can move the gradients at and beside W. In our tests it moved some heavy elements' by next to nothing, and Bi's in Bi₂Se₃ by over half."], "structure": {"cell": {"a": 3.038, "c": 9.159}, "sites": [["V", "1a", 0, 0, 0], ["V", "2g", 0, 0, 0.336], ["W", "2h", 0.5, 0.5, 0.1687], ["Ru", "1d", 0.5, 0.5, 0.5]], "relaxed_in": "r²SCAN", "starting_structure": "a calculated one from the Alexandria database"}, "values": {"sites": {"Ru": {"isomer_shift_mm_per_s": 0.07, "quadrupole_coupling_mm_per_s": -0.4, "Vzz_1e21_V_per_m2": -5.16, "asymmetry": 0, "Vzz_axis": "along c"}}}, "ground_state": {"method": "r²SCAN", "program": "dft", "energy_above_hull_meV_per_atom": 36, "magnetic_order": "none"}, "notes_on_the_results": {"notes": ["By Löwdin's projections, Ru's d orbitals hold 7.34 electrons, and dxy + dx²−y² − (dxz + dyz)/2 − dz² is 0.00, with z along the axis of Vzz. These counts move charge from anions to cations, so they compare only between sites with like neighbours, and to about 0.03 electron. A positive imbalance makes Vzz more positive, but uneven p orbitals, which aren't counted, often outweigh it."]}, "run_times": {"this_property": ["r²SCAN single point with electric field gradients (6 atoms, 4,704 k-points): 10 s on 16 vCPUs (AMD EPYC).", "r²SCAN single point with electric field gradients (6 atoms, 2,250 k-points): 23 s on 4 vCPUs (AMD EPYC).", "r²SCAN single point (6 atoms, 1,014 k-points): 15 s on 4 vCPUs (AMD EPYC).", "Together these used 5.2 vCPU-minutes."]}}